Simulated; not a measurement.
{"formula": "Co(ClO4)2", "space_group": "R-3", "property": "Bader charges", "method": {"name": "r²SCAN+rVV10, with Bader's analysis of the density", "program": "our DFT code", "known_error": "In our tests on over 100 crystals, our DFT code's and VASP's mean charges of an element differed by 0.01 e in the median, and by about 0.3 e at most, in perchlorates, where our DFT code's match a calculation with all the electrons."}, "notes": ["A Bader charge is not an oxidation state: in a salt it's usually smaller, and in an alloy it also counts how the atoms share the space.", "Our own script averages the atoms' charges, and gives any maximum of the density on a bond between two like atoms of a non-metal or metalloid to those atoms.", "The remaining notes are on the crystal's structure and ground state.", "Without a U, the gap in r²SCAN+rVV10 of a compound with moments on an open d shell can be several times too narrow.", "r²SCAN+rVV10 can choose the wrong magnetic order, or give one to a crystal that really has none."], "caution": "The crystal's structure or ground state is in some doubt; see the notes after the results.", "values": {"mean_charges_e": {"Co": 1.52, "Cl": 3.32, "O": -1.02}, "mean_basin_volumes_Å3": {"Co": 9.0, "Cl": 5.4, "O": 14.0}}, "structure": {"cell": {"a": 4.782, "c": 20.87}, "sites": [["Co", "3a", 0, 0, 0], ["Cl", "6c", 0, 0, 0.2506], ["O", "6c", 0, 0, 0.1832], ["O", "18f", 0.0122, 0.2928, 0.7247]], "relaxed_in": "r²SCAN+rVV10", "starting_structure": "a calculated one from the Materials Project"}, "ground_state": {"method": "r²SCAN+rVV10", "program": "our DFT code", "energy_above_hull_meV_per_atom": 195, "magnetic_order": "ferromagnetic", "kind_of_order_is_decided_in_this_method": false}, "notes_on_the_results": {"notes": ["The basins leave out 4% of the cell, where the density is under 0.001 electrons per bohr³.", "The remaining notes are on the crystal's structure and ground state.", "The magnetic order is undecided, since the lowest states are too close to rank with confidence."]}, "run_times": {"this_property": ["Our DFT code, r²SCAN+rVV10 single point with Bader charges (11 atoms, 338 k-points, spin-polarised): 18 s on 16 vCPUs (AMD EPYC)."]}}